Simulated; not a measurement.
{"formula": "ZnBeSe2", "space_group": "Pmn2_1", "property": "spin–orbit splittings at the band edges", "method": {"name": "r²SCAN with spin–orbit coupling", "program": "dft", "known_error": "In our tests on 11 semiconductors with no atom heavier than tellurium, r²SCAN's split-off energies were typically 5% under the measured ones (in Carrier and Wei, arXiv:cond-mat/0403409), while its gaps are usually too narrow, and its spin splittings have had only one test against measurement (Sakano et al., arXiv:1205.3005)."}, "notes": ["The bands, and so the gap, were made self-consistent with spin–orbit coupling, with no atom moved.", "The remaining notes are on the crystal's structure and ground state.", "The gap in r²SCAN is typically 20 to 30% too narrow, by our tests."], "caution": "Some of these results are doubtful; see the notes after them.", "values": {"r²SCAN_gap_without_the_coupling_eV": 2.94, "r²SCAN_gap_with_the_coupling_eV": 2.88, "valence_top_at": "Γ", "conduction_bottom_at": "Γ", "valence_spin_splitting_meV": 0, "valence_spin_splitting_coefficient_α_eV_Å": 0.11, "conduction_spin_splitting_meV": 0, "conduction_spin_splitting_coefficient_α_eV_Å": "under 0.05"}, "structure": {"cell": {"a": 3.807, "b": 6.664, "c": 6.265}, "sites": [["Zn", "2a", 0, 0.0917, 0], ["Be", "2a", 0, 0.4218, 0.4977], ["Se", "2a", 0, 0.105, 0.3867], ["Se", "2a", 0, 0.435, 0.8619]], "relaxed_in": "r²SCAN", "starting_structure": "a calculated one from the Alexandria database"}, "ground_state": {"method": "r²SCAN", "program": "dft", "energy_above_hull_meV_per_atom": 33, "magnetic_order": "none"}, "notes_on_the_results": {"notes": ["Without the coupling, the valence edge at Γ has three levels within 372 meV. With it, the second pair of levels there lies 248 meV lower than the first, and the third 584 meV lower. The closest fit to one threefold level has a split-off energy of 385 meV. That doesn't count as a value, since levels so far apart may be unrelated, and fit by chance.", "Without the coupling, the conduction edge isn't a threefold level that lies clear of the other bands, so it gets no split-off energy.", "Spins at the valence edge: the band's two branches lie within 1 meV of each other. Near Γ they part by 2αk, with a linear coefficient α of 0.11 eV Å along [1 0 0] and next to nothing across it. The spins keep mostly to one axis, along [0 1 0]. Their component along it makes up 100% of their squared length, with each direction of k weighted by its splitting squared. Rashba's pattern makes up 46% of the spins' squared length, with the same weights.", "Spins at the conduction edge: the band's two branches lie within 1 meV of each other. Near Γ they have no splitting that is linear in k, or one with a coefficient under 0.05 eV Å. The fit gives about 0.031, which is too small to be resolved here."]}, "run_times": {"this_property": ["r²SCAN+SOC single point with band energies (8 atoms, 60 k-points, with a search for the band edges over many further k-points): 22 s on 16 vCPUs (AMD EPYC)."]}}